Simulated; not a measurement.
{"formula": "V5W2Mo4", "space_group": "C2/m", "property": "plasma frequency and Fermi velocity", "method": {"name": "r²SCAN", "program": "The DFT code and BoltzTraP2 26.3.1", "known_error": "In our tests on 28 metals, its plasma frequencies missed the measured ones by 13% in the median and were mostly too high, most of all in the magnets Fe and FeSn, at 1.7 and 2.6 times the measured."}, "notes": ["BoltzTraP2 interpolated the bands from 8572 irreducible k-points. The sums over the Fermi surface are at 300 K, without spin–orbit coupling. The plasma frequency is Drude's, unscreened. All electrons are taken to have one mean free path λ, which isn't calculated. Correlations that make electrons heavier are left out."], "structure": {"cell": {"a": 15.712, "b": 3.081, "c": 6.852, "beta": 105.03}, "sites": [["V", "2a", 0, 0, 0], ["V", "4i", 0.1801, 0, 0.9101], ["V", "4i", 0.4549, 0, 0.274], ["W", "4i", 0.274, 0, 0.3581], ["Mo", "4i", 0.0888, 0, 0.4527], ["Mo", "4i", 0.3656, 0, 0.8262]], "relaxed_in": "r²SCAN", "starting_structure": "a calculated one from the Alexandria database"}, "values": {"plasma_frequency_eV": 6.04, "rms_fermi_velocity_1e5_m_per_s": 5.41, "resistivity_times_mean_free_path_1e-16_ohm_m2": 8.1, "lowest_plasma_frequency_eV": 5.41, "highest_plasma_frequency_eV": 6.82, "resistivity_times_mean_free_path_along_best_axis_1e-16_ohm_m2": 6.46, "resistivity_times_mean_free_path_along_worst_axis_1e-16_ohm_m2": 10.3}, "ground_state": {"method": "r²SCAN", "program": "dft", "energy_above_hull_meV_per_atom": 27, "magnetic_order": "none"}, "notes_on_the_results": {"notes": ["The plasma frequency is 6.82 eV along b, 5.80 at 4° from c and 5.41 at 4° from the normal to the bc plane, with a root mean square of 6.04. On their own k-mesh, these sums have 0.69 states per eV and atom at the Fermi level.", "The resistivity times λ is 6.46 × 10⁻¹⁶ Ω m² along b, 8.42 at 2° from c and 10.3 at 2° from the normal to the bc plane, with a harmonic mean of 8.10."]}, "run_times": {"this_property": ["r²SCAN single point with band energies, 18 runs (11 atoms, 360 k-points): from 11 s (bands at 128 k-points) to 33 s (bands at 1,071 k-points) on 16 vCPUs (AMD EPYC), summing to 7.1 min.", "BoltzTraP2, band interpolation and Boltzmann transport, 4 runs (11 atoms, 13 bands): from 7 s (128 irreducible k-points) to 50 s (2,871 irreducible k-points) on 4 vCPUs (AMD EPYC), summing to 77 s.", "BoltzTraP2, band interpolation and Boltzmann transport (11 atoms, 13 bands, 8,572 irreducible k-points): 4.7 min on 32 vCPUs (AMD EPYC).", "Together these used 4.5 vCPU-hours."]}}